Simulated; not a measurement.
{"formula": "Ba4Au5Ge3", "space_group": "Cm", "property": "relaxed structure and formation energy", "method": {"name": "r²SCAN", "program": "dft", "known_error": "On alloys and other crystals with few anions or none in our tests, it missed measured formation enthalpies by 0.05 eV per atom and volumes by 1.5% on average. Its competing phases and elements may have used any of our builds. Put on one zero, their energies agreed within 0.13 meV per atom in nine of ten, but about one magnetic run in fifty ended in another state."}, "notes": ["A learned potential took the relaxation's first steps, and DFT finished it. No distortion of lower symmetry was looked for, except any that an order of spins or orbitals brings, so the crystal may be unstable against one.", "The values with spin–orbit coupling rest on a further run, with no atom moved. All the others leave it out.", "The hull is built from a list of measured and predicted phases of these elements, in the same method. Most of those were relaxed by a learned potential and then loosely by DFT, which in a few left the potential's cell as it was.", "In our tests the cohesive energies of 22 transition metals missed by 0.4 eV per atom on average, and a compound carries its elements' errors in proportion.", "The states at the Fermi level are averaged over about 0.1 eV.", "A label such as Ba1 counts that element's sites, in the structure's order.", "The formation energy is relative to bcc Ba, fcc Au and diamond Ge.", "Our list of phases has no other structure of this formula, so none was compared."], "values": {"formation_energy_eV_per_atom": -0.739, "energy_above_hull_meV_per_atom": 35, "cohesive_energy_eV_per_atom": 3.81, "band_gap_eV": 0.0, "states_at_fermi_level_per_eV_per_atom": 0.3, "unenhanced_sommerfeld_coefficient_mJ_per_K2_per_mol_of_atoms": 0.71, "density_g_per_cm3": 8.84, "volume_Å3_per_atom": 27.44, "magnetic_order": "none", "formation_energy_with_spin_orbit_eV_per_atom": -0.739, "band_gap_with_spin_orbit_eV": 0.0, "states_at_fermi_level_with_spin_orbit_per_eV_per_atom": 0.32, "dimensions_of_bonding": 3, "is_polar": true, "nearest_neighbours_Å": {"Au–Ge": 2.57, "Au–Au": 2.84, "Ba–Au": 3.24}, "neighbours": {"Ba1": "6 Au at 3.24 to 3.51 Å, 6 Ge at 3.42 to 3.68 Å and 1 Ba at 3.72 Å", "Ba2": "7 Au at 3.32 to 3.69 Å, 5 Ge (2 at 3.38, 2 at 3.42 and 1 at 3.54 Å) and 1 Ba at 3.72 Å", "Ba3": "9 Au at 3.38 to 3.69 Å and 3 Ge (1 at 3.44 and 2 at 3.87 Å)", "Ba4": "8 Au at 3.34 to 3.66 Å and 4 Ge (2 at 3.48, 1 at 3.51 and 1 at 3.69 Å)", "Au1": "3 Au (1 at 2.84 and 2 at 2.85 Å) and 6 Ba at 3.32 to 3.56 Å", "Au2": "3 Ge (1 at 2.65 and 2 at 2.66 Å), 1 Au at 3.27 Å and 6 Ba at 3.41 to 3.69 Å", "Au3": "2 Ge at 2.57 Å (131° apart), 1 Au at 3.27 Å and 6 Ba at 3.43 to 3.55 Å", "Au4": "1 Ge at 2.81 Å, 2 Au at 2.85 Å and 6 Ba at 3.33 to 3.69 Å", "Au5": "2 Ge at 2.62 Å, 1 Au at 2.84 Å and 6 Ba at 3.24 to 3.61 Å", "Ge1": "3 Au (2 at 2.62 and 1 at 2.65 Å) and 6 Ba (1 at 3.44, 4 at 3.48 and 1 at 3.51 Å)", "Ge2": "2 Au at 2.66 Å, 1 Ge at 2.67 Å and 6 Ba at 3.38 to 3.69 Å", "Ge3": "3 Au (2 at 2.57 and 1 at 2.81 Å), 1 Ge at 2.67 Å and 6 Ba (3 at 3.42, 1 at 3.54 and 2 at 3.87 Å)"}, "lowest_mixture_of_other_formulas": [{"formula": "BaAu2", "space_group": "P6/mmm", "share_of_atoms": 0.5, "formation_energy_eV_per_atom": -0.816, "structure_is_from": "the Materials Project"}, {"formula": "Ba2AuGe3", "space_group": "Fmmm", "share_of_atoms": 0.5, "formation_energy_eV_per_atom": -0.731, "structure_is_from": "OQMD"}], "energy_above_that_mixture_meV_per_atom": 35}, "structure": {"cell": {"a": 12.035, "b": 4.678, "c": 11.698, "beta": 90.04}, "sites": [["Ba", "2a", 0, 0, 0], ["Ba", "2a", 0.1563, 0, 0.2744], ["Ba", "2a", 0.4348, 0, 0.5085], ["Ba", "2a", 0.697, 0, 0.7636], ["Au", "2a", 0.1427, 0, 0.5576], ["Au", "2a", 0.2835, 0, 0.9876], ["Au", "2a", 0.4416, 0, 0.2152], ["Au", "2a", 0.7375, 0, 0.4588], ["Au", "2a", 0.9719, 0, 0.7247], ["Ge", "2a", 0.4078, 0, 0.8009], ["Ge", "2a", 0.724, 0, 0.0776], ["Ge", "2a", 0.8628, 0, 0.256]], "relaxed_in": "r²SCAN", "before_relaxation": {"source": "a guess, made by putting other elements into another crystal's structure, and relaxing or resizing it with learned potentials", "space_group": "Cm", "cell": {"a": 12.024, "b": 4.655, "c": 11.751, "beta": 90.01}, "sites": [["Ba", "2a", 0, 0, 0], ["Ba", "2a", 0.1552, 0, 0.2699], ["Ba", "2a", 0.4367, 0, 0.5068], ["Ba", "2a", 0.7053, 0, 0.7602], ["Au", "2a", 0.1463, 0, 0.5547], ["Au", "2a", 0.2847, 0, 0.9847], ["Au", "2a", 0.4405, 0, 0.2172], ["Au", "2a", 0.7389, 0, 0.452], ["Au", "2a", 0.9811, 0, 0.7254], ["Ge", "2a", 0.4164, 0, 0.8001], ["Ge", "2a", 0.7233, 0, 0.0728], ["Ge", "2a", 0.8583, 0, 0.2534]]}}, "notes_on_the_results": {"notes": ["The relaxed crystal is itself among the listed phases, one built by analogy with a form of Ca₄Au₅Ge₃.", "No lower state came from starting with parallel spins."]}, "run_times": {"relaxation_and_ground_state": ["The learned potential PET-MAD, first guess at the structure, which DFT may not use (12 atoms): 14 s on 4 vCPUs (AMD EPYC).", "r²SCAN single point, 2 runs (12 atoms): 20 s (30 k-points, spin-polarised) and 22 s (108 k-points, light settings) on 4 vCPUs (AMD EPYC).", "r²SCAN single point, 3 runs (12 atoms): from 15 s to 21 s (both of those: 108 k-points, spin-polarised, light settings) on 16 vCPUs (AMD EPYC), summing to 54 s.", "r²SCAN relaxation (12 atoms, 108 k-points, 6 steps): 24 s on 16 vCPUs (AMD EPYC).", "r²SCAN single point with band energies (12 atoms, 160 k-points, bands at 201 k-points): 41 s on 16 vCPUs (AMD EPYC).", "r²SCAN single point with density of states (12 atoms, 72 k-points, 576-point k-mesh for the density of states): 27 s on 16 vCPUs (AMD EPYC).", "r²SCAN+SOC single point with density of states (12 atoms, 72 k-points, 576-point k-mesh for the density of states): 1.9 min on 16 vCPUs (AMD EPYC).", "Together these used 73 vCPU-minutes."]}}